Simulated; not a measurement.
{"material": "amorphous B₆₀N₃₂Si₈ at 2.116 g/cm³", "family": "covalent amorphous films", "design": {"base": "B", "second": "Si", "second_percent": 8, "third": "N", "third_percent": 32, "fourth": null, "fourth_percent": 0, "packing": 70}, "nominal_atomic_percent": {"B": 60.0, "N": 32.0, "Si": 8.0}, "method": "One cell of this glass, which learned potentials quenched from the melt and DFT then relaxed. One cell's values scatter about the glass's. Springs hindered gas molecules from forming while it was hot, and where there is Si they also hinder any O from bonding to C or H. The density is an input. So fast a quench leaves far more dangling bonds than a real film has, and the composition may really crystallise or unmix. VASP then calculated the cells in r²SCAN+rVV10 at one k-point, without spin. A cell counts as relaxed if no force is over 0.15 eV/Å. A learned potential proposes how the ions follow a strain or a field, and directions in which it slides are pinned. That can leave one cell's modulus a fifth too high. The moduli are Voigt's averages, an upper bound. Neighbours are counted within 0.4 Å of the sum of their covalent radii but not across four-membered rings, and their means are over the atoms other than hydrogen. The mean bond length averages each kind of bond's median, and leaves out bonds to hydrogen. The formation energy is from the elements' crystals and molecules, whose runs had their own cutoff and k-meshes, with no correction. The electrons' responses are plain r²SCAN's. The spectrum is of independent electrons on a finer mesh, with the empty bands raised by HSE06's shift. The index is at 633 nm, from ε∞ in a finite field, with that spectrum's dispersion. A defect's absorption can pull a cell's index below √ε∞.", "check_against_measurements": {"summary": "Against measurements on deposited films, at their measured densities, this method's mean error, and its root-mean-square error in a change, were: Young's modulus 15% high and 31% (9 cases, and 4 with no value); index 31% high and 76% (10 cases, and 7 with no value); dielectric constant κ 4% low and 23% (13 cases, and 1 with no value). Over amorphous materials of all sorts, they were 1% high and 2% for 50 bond lengths, and 1% high and 13% for 53 coordination numbers. The index did no better than predicting no change. No formation energy or thermal conductivity was compared.", "properties": {"Young's modulus": {"bar": "missed, with an error in a change of 31%, against a bar of 22% and 143% for predicting no change", "least_change_taken_as_resolved": "37%"}, "dielectric constant κ": {"bar": "missed, with an error in a change of 23%, against a bar of 15% and 40% for predicting no change", "least_change_taken_as_resolved": "27%"}, "mean bond length": {"bar": "missed, with an error in a change of 2.7% among films, against a bar of 2% and 22% for predicting no change", "least_change_taken_as_resolved": "4%"}, "mean coordination number": {"bar": "missed, with an error in a change of 13% (15% among films), against a bar of 10% and 69% for predicting no change", "least_change_taken_as_resolved": "17%"}}, "failed": {"refractive index": "an error in a change of 76%, against a bar of 3.5% and 18% for predicting no change"}}, "atoms_in_the_cell": {"B": 60, "N": 32, "Si": 8}, "density_g_per_cm3": 2.116, "youngs_modulus_gpa": 198.379, "mean_coordination": 3.82, "mean_bond_length_angstrom": 1.67, "formation_energy_ev_per_atom": -0.502, "pressure_gpa": -2.573, "bulk_modulus_gpa": 125.706, "shear_modulus_gpa": 80.187, "hse06_gap_between_levels_at_gamma_ev": 1.551, "failures": ["It gave no response to a field. Its ε∞ was very uneven or far too large, as a level in the gap can make it, and is left out."], "structure_from_the_learned_potential": {"cubic_cell_side_angstrom": 10.122, "positions_angstrom": {"B": [[7.937, 3.336, 1.016], [0.512, 8.459, 2.179], [6.327, 4.482, 8.927], [7.916, 2.783, 4.05], [7.707, 3.391, 5.742], [5.818, 3.355, 5.952], [1.482, 1.175, 4.22], [5.315, 4.307, 0.16], [5.307, 0.092, 5.851], [2.726, 4.979, 9.801], [5.22, 4.313, 4.511], [4.469, 7.907, 6.337], [7.766, 0.263, 6.075], [3.782, 4.607, 7.145], [2.231, 5.078, 8.059], [5.088, 2.684, 4.495], [7.976, 5.397, 8.773], [6.723, 8.569, 6.981], [4.118, 5.532, 5.147], [6.594, 4.795, 5.642], [0.54, 2.449, 2.467], [1.779, 9.999, 0.728], [5.827, 4.801, 2.59], [9.022, 3.278, 6.919], [9.351, 9.815, 0.542], [8.258, 4.467, 4.495], [0.071, 9.433, 7.976], [4.298, 5.297, 3.317], [2.826, 0.314, 6.127], [9.089, 1.53, 4.248], [7.831, 3.843, 9.482], [0.482, 1.753, 9.825], [5.517, 8.034, 1.812], [7.051, 5.981, 2.799], [3.048, 8.494, 2.328], [4.26, 6.909, 3.94], [4.311, 9.881, 0.611], [7.506, 4.058, 2.768], [6.493, 2.949, 10.049], [2.26, 2.66, 2.576], [5.537, 1.63, 9.469], [9.194, 4.103, 8.512], [9.372, 3.059, 9.919], [9.459, 5.781, 9.436], [8.07, 8.087, 1.777], [6.59, 2.093, 5.011], [8.575, 9.643, 8.465], [9.573, 3.078, 1.442], [6.266, 3.356, 1.649], [6.237, 2.866, 3.262], [3.886, 1.621, 4.399], [6.815, 9.716, 0.338], [8.194, 6.357, 7.363], [1.711, 7.216, 4.017], [5.467, 6.538, 2.681], [5.595, 4.499, 7.327], [10.08, 6.091, 5.494], [6.274, 6.362, 6.007], [4.619, 3.155, 7.591], [2.372, 8.696, 7.559]], "N": [[8.979, 0.659, 5.43], [1.86, 5.112, 0.836], [4.014, 0.551, 5.385], [7.676, 9.602, 7.31], [2.673, 1.75, 3.619], [0.247, 1.591, 3.602], [0.557, 7.457, 3.181], [3.03, 7.696, 3.555], [6.794, 8.615, 1.31], [8.141, 9.964, 9.819], [9.346, 8.799, 1.55], [8.115, 6.822, 2.46], [3.183, 7.709, 6.875], [3.045, 0.314, 0.164], [1.57, 0.526, 5.481], [1.609, 2.208, 9.04], [0.139, 2.56, 6.777], [5.401, 8.974, 6.58], [9.537, 6.396, 6.775], [0.479, 0.411, 0.266], [4.964, 6.842, 5.438], [1.782, 9.024, 1.778], [6.54, 0.711, 5.486], [4.482, 2.007, 8.492], [1.366, 6.468, 5.218], [1.038, 8.346, 8.022], [9.381, 5.36, 4.455], [7.077, 7.185, 6.849], [4.299, 8.818, 1.609], [3.96, 4.476, 0.326], [5.562, 0.286, 0.021], [2.813, 10.087, 7.553]], "Si": [[0.21, 0.807, 6.502], [2.977, 1.149, 8.779], [2.591, 6.133, 6.374], [0.559, 6.604, 8.125], [0.966, 3.483, 8.032], [0.143, 5.051, 0.976], [3.106, 4.348, 1.889], [9.625, 6.133, 2.927]]}}, "structure_relaxed_by_dft": {"cubic_cell_side_angstrom": 10.122, "positions_angstrom": {"B": [[8.02, 3.246, 0.96], [0.529, 8.423, 2.158], [6.363, 4.602, 8.822], [7.958, 2.836, 4.041], [7.676, 3.348, 5.749], [5.761, 3.291, 5.927], [1.492, 1.114, 4.133], [5.289, 4.394, 10.046], [5.315, 0.067, 5.812], [2.716, 5.031, 9.862], [5.166, 4.225, 4.493], [4.44, 7.909, 6.389], [7.797, 0.259, 6.026], [3.635, 4.524, 6.964], [2.167, 5.066, 8.151], [5.089, 2.599, 4.424], [7.943, 5.532, 8.796], [6.712, 8.562, 6.943], [4.052, 5.469, 5.207], [6.548, 4.757, 5.606], [0.63, 2.342, 2.324], [1.806, 9.943, 0.699], [6.141, 5.034, 3.371], [9.022, 3.267, 6.917], [9.381, 9.797, 0.494], [8.295, 4.46, 4.637], [0.048, 9.468, 7.983], [4.215, 5.276, 3.412], [2.82, 0.304, 6.076], [9.117, 1.561, 4.202], [7.808, 3.912, 9.398], [0.618, 1.812, 10.111], [5.568, 8.06, 1.85], [6.971, 6.205, 2.683], [3.06, 8.479, 2.34], [4.21, 6.921, 4.015], [4.331, 9.852, 0.578], [7.469, 3.999, 2.734], [6.462, 2.964, 10.033], [2.349, 2.562, 2.498], [5.521, 1.645, 9.392], [9.142, 4.17, 8.392], [9.399, 3.629, 9.934], [9.428, 5.685, 9.548], [8.114, 8.125, 1.731], [6.605, 2.059, 4.97], [8.572, 9.66, 8.438], [9.732, 2.825, 1.136], [6.474, 3.067, 1.585], [6.245, 2.959, 3.26], [3.906, 1.514, 4.319], [6.816, 9.734, 0.309], [8.149, 6.424, 7.392], [1.694, 7.226, 4.051], [5.383, 6.513, 2.808], [5.573, 4.441, 7.303], [10.045, 6.194, 5.576], [6.218, 6.326, 6.012], [4.433, 3.107, 7.35], [2.338, 8.728, 7.622]], "N": [[9.006, 0.682, 5.389], [1.903, 5.131, 0.944], [4.02, 0.493, 5.34], [7.7, 9.568, 7.258], [2.713, 1.62, 3.514], [0.258, 1.562, 3.498], [0.55, 7.425, 3.185], [3.013, 7.715, 3.603], [6.81, 8.637, 1.311], [8.149, 9.982, 9.797], [9.387, 8.783, 1.499], [8.133, 6.888, 2.444], [3.182, 7.721, 6.989], [3.061, 0.273, 0.139], [1.572, 0.509, 5.417], [1.622, 2.269, 9.17], [0.138, 2.499, 6.85], [5.389, 8.966, 6.563], [9.503, 6.529, 6.842], [0.512, 0.378, 0.239], [4.883, 6.801, 5.477], [1.805, 8.978, 1.763], [6.559, 0.669, 5.423], [4.45, 2.042, 8.426], [1.359, 6.499, 5.281], [1.022, 8.367, 8.11], [9.317, 5.452, 4.536], [7.025, 7.164, 6.805], [4.325, 8.787, 1.619], [3.996, 4.54, 0.332], [5.561, 0.285, 10.09], [2.747, 0.006, 7.524]], "Si": [[0.233, 0.772, 6.47], [2.953, 1.177, 8.779], [2.491, 6.175, 6.551], [0.515, 6.626, 8.227], [0.912, 3.469, 8.094], [0.209, 4.935, 1.119], [3.185, 4.314, 1.907], [9.587, 6.12, 2.97]]}}, "run_times": ["melt and quenches on learned NEPs in LAMMPS, and an anneal on PET-MAD-S 1.6, 6 runs (100 atoms): 2,876 to 5,969 s each on 4 vCPUs (AMD EPYC, Intel Xeon).", "r²SCAN+rVV10 relaxation in VASP, 4 runs (100 atoms): 444 to 1,434 s each on 16 vCPUs (AMD EPYC, Intel Xeon).", "r²SCAN response to a field in VASP, 3 runs (100 atoms): 1,448 to 3,597 s each on 16 vCPUs (AMD EPYC).", "a step, with no result, 4 runs: 340 to 7,291 s each on 16 vCPUs (AMD EPYC, Intel Xeon).", "r²SCAN+rVV10 elastic constants in VASP, 3 runs (100 atoms): 669 to 1,071 s each on 16 vCPUs (AMD EPYC, Intel Xeon).", "HSE06 levels in VASP, 4 runs (100 atoms): 78 to 95 s each on 16 vCPUs (AMD EPYC, Intel Xeon).", "r²SCAN optical spectrum in VASP, 4 runs (100 atoms): 233 to 400 s each on 16 vCPUs (AMD EPYC, Intel Xeon).", "r²SCAN response to a field in VASP, with no result: 59 s on 16 vCPUs (Intel Xeon).", "r²SCAN+rVV10 elastic constants in VASP, with no result: 235 s on 16 vCPUs (Intel Xeon)."]}